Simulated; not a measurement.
{"formula": "Nb6NiAl2", "space_group": "P-62m", "property": "electric field gradients and quadrupole couplings", "method": {"name": "r²SCAN", "program": "our DFT code", "known_error": "In our tests on 74 crystals, 83 quadrupole couplings of various elements lay typically 10% from the measured ones, and within 25% four times in five, though small ones can be far off."}, "notes": ["The gradients are for atoms at rest. Vzz is the tensor's principal value of largest size. A coupling is the size of eQVzz/h, for the isotope's tabulated quadrupole moment Q (Stone, IAEA, INDC(NDS)-0833, 2021). A site's number counts its element's sites in the structure's order.", "The gradient at Ni is less sure than the known error says. In our repeats of gradients over 0.3 × 10²¹ V/m² that passed our other checks, our DFT code's and VASP's sizes differed by over a quarter at 17 of 48 sites of Ni and 12 of 44 of Ir, against 4% of all others."], "caution": "Some of these results are doubtful; see the notes after them.", "values": {"sites": {"Nb1": {"Vzz_1e21_V_per_m2": 7.02, "asymmetry": 0.82, "isotope": "93Nb", "quadrupole_coupling_size_MHz": 54.3, "highest_NQR_line_MHz": 8.54}, "Nb2": {"Vzz_1e21_V_per_m2": 2.08, "asymmetry": 0.49, "isotope": "93Nb", "quadrupole_coupling_size_MHz": 16.1, "highest_NQR_line_MHz": 2.63}, "Ni": {"Vzz_1e21_V_per_m2": 1.97, "asymmetry": 0.0, "isotope": "61Ni", "quadrupole_coupling_size_MHz": 7.73, "highest_NQR_line_MHz": 3.86}, "Al": {"Vzz_1e21_V_per_m2": 2.09, "asymmetry": 0.0, "Vzz_axis": "along c", "isotope": "27Al", "quadrupole_coupling_size_MHz": 7.41, "highest_NQR_line_MHz": 2.22}}}, "structure": {"cell": {"a": 7.182, "c": 3.418}, "sites": [["Nb", "3f", 0.4056, 0, 0], ["Nb", "3g", 0.747, 0, 0.5], ["Ni", "1a", 0, 0, 0], ["Al", "2d", "1/3", "2/3", 0.5]], "relaxed_in": "r²SCAN", "starting_structure": "a calculated one from the Alexandria database"}, "ground_state": {"method": "r²SCAN", "program": "our DFT code", "energy_above_hull_meV_per_atom": 97, "magnetic_order": "none"}, "notes_on_the_results": {"notes": ["By Löwdin's projections, Al's p orbital along the axis of Vzz holds 0.75 electrons, and the two across it 0.85 each on average. These counts move charge from anions to cations, so they compare only between sites with like neighbours, and to about 0.03 electron. In our tests an imbalance of under 0.2 electron followed the gradient poorly.", "At Nb1, Nb2 and Ni, a coarser mesh of k-points may change the gradient by up to a quarter, or by 0.04 × 10²¹ V/m² where it is small.", "Where the asymmetry is near 1, Vzz's sign and axis say little."]}, "run_times": {"this_property": ["Our DFT code, r²SCAN single point with electric field gradients (9 atoms, 3,456 k-points): 13 s on 16 vCPUs (AMD EPYC).", "Our DFT code, r²SCAN single point with electric field gradients (9 atoms, 1,539 k-points): 51 s on 4 vCPUs (Intel Xeon).", "Our DFT code, r²SCAN single point (9 atoms, 735 k-points): 38 s on 4 vCPUs (Intel Xeon).", "Together these used 9.4 vCPU-minutes."]}}